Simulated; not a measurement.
{"material": "A free film of polar orthorhombic (Pca2₁) Hf0.5Zr0.5O2 with (101) faces, 8 layers of cations thick, at its crystal's own lattice, with 1 × (HCl taken up) on each face of the cell", "series": ["A free film of polar orthorhombic (Pca2₁) Hf0.5Zr0.5O2 with (101) faces, 8 layers of cations thick, at its crystal's own lattice, with both faces ended alike. What changes is the ending.", "A free film of a compound in the phase polar orthorhombic (Pca2₁) with (101) faces, 8 layers of cations thick, at its crystal's own lattice, with 1 × (HCl taken up) on each face of the cell. What changes is the compound.", "A free film of Hf0.5Zr0.5O2 with faces that come from the fluorite cube's {110}, 8 layers of cations thick, at its crystal's own lattice, with 1 × (HCl taken up) on each face of the cell. What changes is the phase and its face.", "A free film of polar orthorhombic (Pca2₁) Hf0.5Zr0.5O2 with (101) faces, 8 layers of cations thick, at its crystal's own lattice, with n × (HCl taken up) on each face of the cell. What changes is the number n."], "method": "Plane-wave PAW DFT in VASP 6.6.1, with static nuclei and a 600 eV cutoff, on a neutral periodic film of Zr8Hf8O32Cl2H2 with 14 Å of vacuum and a dipole correction. It was cut from the crystal's r²SCAN+rVV10 structure (indexed on a cell of 5.248, 5.039 and 5.061 Å at 90.0°, 90.2° and 90.0°), with a face of 5.039 × 7.304 Å at 90.0°. Hf and Zr fill alternate planes, which cross the film. Energies are on a 2×1 k-mesh that is shifted off Γ. Levels are on a 2×2 one with Γ, which can miss a band's edge, and so are HSE06's energies, as differences from r²SCAN+rVV10's. One-shot HSE06 is HSE06's energy and levels on r²SCAN+rVV10's orbitals, without self-consistency. There is no vibrational energy, substrate or electrode. The learned potential PET-MAD, with an electrostatic term of ours, relaxed 846 arrangements of a face on 1 cut of the crystal, with the inside held, and then 48 whole films. It also relaxed 6 starts made from the forms that like films take at another thickness or strain, in a smaller cell or in a like compound, or from its own with Hf and Zr exchanged. With steps from PET-MAD, r²SCAN+rVV10 relaxed 4 structures, and this is the lowest that keeps the phase. The others ended +0.03, +0.22 and -0.60 eV from it. No larger cell was searched, and no other phase unless this film or a like one fell into it. Every atom was free, with no symmetry. The other functionals' values are single points on that structure and on its crystal's. By our own marks, a film keeps its phase if at most a twentieth of its middle layers' bonds break, as few are new, and as vectors they lie within 0.35 Å of the crystal's on average. A bond that moves by over 1.2 Å counts as broken.", "known_errors": ["We have no measured energy for this sort of ending.", "The crystals' ionisation energies in HSE06, one-shot or self-consistent, against 9 from photoemission on oxides and GaN: 7% off on average (our mark is 10%), and 3 are too large in size; the changes between them are 71% off (mark 50%), and 24 of 27 go the right way. This missed our marks.", "A search with twice the effort, from another seed, found a lower form, by over 0.02 J/m², in 3 of 34 films with an ending or moved ions that keep their phase. The largest gain was 0.09 J/m², or 8% of their mean surface energy.", "The records give the forms so found, but a film with no such start may have missed as much.", "With hydrogen on the faces, the levels depend on which of several nearly tied arrangements is lowest. In 33 of our first 94 watered films with several forms, those within 0.1 eV of each other differed by over 0.5 eV in the vacuum's step, and by up to 1.9 eV, or 30% of an ionisation energy.", "In PBEsol, Quantum ESPRESSO's energies for each area differ from VASP's by 1.1% on average, in 82 of our bare films.", "On average over the 306 of our bare Hf0.5Zr0.5O2 films that had both, one-shot HSE06 differs from self-consistent HSE06 by 0.2% in the energy for each area, +0.05 eV (+0.6%) in the ionisation energy and +0.13 eV (+2.4%) in the gap."], "doubts": ["Some of these results are doubtful; see the notes after them."], "thickness_at_the_crystal's_density_nm": 1.45, "r²SCAN+rVV10_phase": "Of the 81 bonds that its middle has as cut, it has broken 1, and it has made 1 new. As vectors they lie 0.23 Å from the crystal's. The coordination there is 6.5. So it keeps its phase. It is only metastable, as another film that was found lies 0.60 eV a cell (37 meV per cation) lower in r²SCAN+rVV10, at the same lattice. Of the 81 bonds that that one's middle has as cut, it has broken 18, and it has made 8 new. As vectors they lie 0.69 Å from the crystal's. The coordination there is 6.8. So it has left its phase, as it was cut. Of the compound's crystals that we calculated, each turned and strained to fit, the nearest to its middle is polar orthorhombic (Pca2₁), with the atoms a root-mean-square 0.10 Å off, and the next is tetragonal (P4₂/nmc), at 0.40 Å. So it may be the same phase turned or shifted.", "energies": {"about": "The film's energy over that of its crystal and the gases, for the area of its two faces, so it's their mean. The cell takes up 2 HCl, as free molecules at 0 K.", "excess_energy_J_per_m2": {"r²SCAN+rVV10": 0.972, "r²SCAN": 0.78, "PBEsol": 0.73, "LDA": 0.835, "one-shot HSE06": 0.664, "spread_as_percent_of_the_main_value": 32}, "the_compound's_usual_phase": "monoclinic (P2₁/c)", "the_film's_energy_over_that_phase's_crystal_and_the_gases_meV_per_cation": {"r²SCAN+rVV10": 317.7, "r²SCAN": 278.5, "PBEsol": 265.0, "LDA": 283.1, "one-shot HSE06": 256.8}, "its_own_crystal's_part_of_that_meV_per_cation": {"r²SCAN+rVV10": 38.7, "r²SCAN": 54.6, "PBEsol": 55.2, "LDA": 43.3, "one-shot HSE06": 66.1}, "coverage": "2.72 × (HCl taken up) per nm²", "energy_of_the_change_from_the_bare_film_eV": {"for": "each (HCl taken up)", "r²SCAN+rVV10": -2.837, "r²SCAN": -2.69, "PBEsol": -2.53, "LDA": -2.804, "one-shot HSE06": -2.616, "methods_agree_on_the_sign": "yes"}}, "r²SCAN+rVV10_stress": {"about": "The film's stress beyond its crystal's, as the mean of its two faces. It's positive where a face would shrink, and x is along the cell's first axis.", "excess_stress_N_per_m": {"xx": -2.75, "yy": 0.66, "xy": 0.45}}, "r²SCAN+rVV10_polarisation": {"the_crystal's_bound_charge_by_formal_charges": "0.87 e on each face of the cell (38 μC/cm²), positive on the bottom", "cations'_mean_shift_against_the_anions_along_x_y_and_the_normal_A": {"in_the_crystal": [0.0, -0.211, -0.197], "in_the_film's_middle": [-0.012, -0.152, -0.051]}, "about_that_shift": "The film's is the crystal's, plus the mean change in each middle cation's offset from the centre of the 8 anions that are its nearest in the unstrained crystal.", "that_shift_in_the_middle_along_the_crystal's_as_percent_of_it": 51}, "levels_eV": {"the_top's_vacuum_over_the_bottom's": {"r²SCAN+rVV10": 1.93, "r²SCAN": 1.94, "PBEsol": 1.75, "LDA": 1.74}, "about_the_edges": "Against the vacuum beside each face. The film's own edges are its last filled and first empty levels, wherever in the film they lie. The crystal's edges are those of the bulk, placed by the mean potential at the middle layers' cations, so they leave out surface states and confinement.", "the_film's_own_edges": {"r²SCAN+rVV10": {"top": {"ionisation_energy": 8.3, "electron_affinity": 5.07}, "bottom": {"ionisation_energy": 6.37, "electron_affinity": 3.13}, "gap": 3.24}, "one-shot HSE06": {"top": {"ionisation_energy": 9.05, "electron_affinity": 4.57}, "bottom": {"ionisation_energy": 7.11, "electron_affinity": 2.64}, "gap": 4.47}}, "the_crystal's_edges": {"r²SCAN+rVV10": {"top": {"ionisation_energy": 9.06, "electron_affinity": 4.56}, "bottom": {"ionisation_energy": 7.13, "electron_affinity": 2.63}, "gap": 4.5}, "one-shot HSE06": {"top": {"ionisation_energy": 9.81, "electron_affinity": 4.09}, "bottom": {"ionisation_energy": 7.88, "electron_affinity": 2.15}, "gap": 5.72}}, "change_in_the_crystal's_ionisation_energy_from_the_bare_film_as_the_faces'_mean": {"r²SCAN+rVV10": 1.43, "one-shot HSE06": 1.43, "methods_agree_on_the_sign": "yes"}}, "r²SCAN+rVV10_structure": {"about": "Coordinations are Hoppe's effective ones, with their weighted bond lengths. An anion's charge is Bader's, with its hydrogens'. A face's anions are those down to 1.2 Å under its outer layer of cations.", "space_group_within_0.05_A": "P1", "its_cut_leaves_two_like_faces": false, "the_crystal": {"coordination": 6.8, "bond_A": 2.139, "bader_charge_e": 2.67, "anions": ["4 O on 3 cations at 2.11 Å, -1.33 e", "4 O on 4 cations at 2.18 Å, -1.34 e"]}, "layers_of_cations_from_the_top": {"coordination": [5.5, 6.1, 6.5, 6.4, 6.5, 6.6, 6.4, 5.8], "bond_A": [2.125, 2.114, 2.13, 2.126, 2.124, 2.132, 2.121, 2.128], "bader_charge_e": [2.62, 2.66, 2.68, 2.67, 2.67, 2.67, 2.66, 2.62]}, "spacings_between_them_A": [1.697, 1.895, 1.82, 1.864, 1.787, 1.937, 1.511], "their_changes_from_the_crystal's_percent": [-6.7, 4.2, 0.1, 2.5, -1.7, 6.6, -16.9], "each_face's_anions_and_any_foreign_ones_inside": {"top": ["1 Cl on 1 cation at 2.37 Å, -0.64 e", "4 O on 3 cations at 2.10 Å, -1.30 e", "1 OH on 1 cation at 1.92 Å, -0.61 e"], "bottom": ["1 Cl on 1 cation at 2.42 Å, -0.69 e", "3 O on 3 cations at 2.12 Å, -1.30 e", "1 OH on 2 cations at 2.18 Å, -0.70 e"]}, "cell_A": [[5.039, 0.0, 0.0], [0.0, 7.304, 0.0], [0.0, 0.0, 31.1]], "fractional_positions": {"Cl": "0.8384 0.2418 0.7749; 0.0673 0.0780 0.2251", "H": "0.8963 0.9349 0.7687; 0.8636 0.3555 0.2565", "O": "0.8855 0.8289 0.7502; 0.4664 0.4982 0.7072; 0.5307 0.0189 0.6936; 0.9434 0.5223 0.6926; 0.0409 0.2118 0.6657; 0.9467 0.8284 0.6447; 0.4475 0.7302 0.6424; 0.5146 0.2831 0.6378; 0.9743 0.4921 0.6004; 0.5403 0.9946 0.5867; 0.0584 0.0982 0.5815; 0.5018 0.5272 0.5758; 0.0430 0.7602 0.5453; 0.4734 0.2483 0.5271; 0.9498 0.3541 0.5202; 0.5193 0.7873 0.5199; 0.9517 0.0149 0.4849; 0.5222 0.5077 0.4685; 0.4656 0.0425 0.4621; 0.0466 0.6209 0.4618; 0.0448 0.2782 0.4265; 0.4592 0.7728 0.4101; 0.5321 0.2910 0.4033; 0.9354 0.8794 0.4023; 0.9928 0.5315 0.3598; 0.4927 0.5490 0.3516; 0.5199 0.0264 0.3498; 0.0386 0.1346 0.3426; 0.0091 0.8074 0.3066; 0.4267 0.2919 0.2950; 0.4853 0.7837 0.2897; 0.8971 0.4259 0.2822", "Hf": "0.7186 0.2787 0.7016; 0.2352 0.4866 0.6512; 0.7443 0.7442 0.5899; 0.2595 0.0038 0.5291; 0.7321 0.2581 0.4699; 0.2688 0.5137 0.4131; 0.7260 0.7801 0.3514; 0.2649 0.0229 0.2947", "Zr": "0.7018 0.7432 0.7000; 0.2767 0.0103 0.6412; 0.7367 0.2726 0.5806; 0.2579 0.5330 0.5243; 0.7291 0.7904 0.4637; 0.2545 0.0476 0.4055; 0.7168 0.2980 0.3426; 0.2350 0.5651 0.3021"}}, "notes_on_the_results": {"doubts": ["By formal charges, the crystal's polarisation and any moved ions leave over 11 μC/cm² on each face. So its energy and stress include those of the field and the changed polarisation throughout it, and aren't its faces' own.", "Any faces with which it leaves its phase are passed over, so its faces needn't be those that it has at other thicknesses.", "The bare film that its change counts from is only metastable, 0.21 J/m² over one that has left the phase, in r²SCAN+rVV10.", "No barrier towards the lower film was calculated, so this one may only rest on a shoulder on the way there."]}, "run_times": ["a crystal's r²SCAN+rVV10 relaxation in VASP, with steps from PET-MAD, 5 runs (12 to 24 atoms): 246 to 776 s each on 16 vCPUs (AMD EPYC, Intel Xeon).", "a search of the faces with the learned potential PET-MAD, 5 runs (48 to 52 atoms): 270 to 448 s each on 16 vCPUs (AMD EPYC, Intel Xeon).", "a film's r²SCAN+rVV10 relaxation in VASP, with steps from PET-MAD, 9 runs (48 to 52 atoms): 386 to 1,364 s each on 16 vCPUs (AMD EPYC, Intel Xeon).", "relaxations with the learned potential PET-MAD, 8 runs (48 to 52 atoms): 37 to 87 s each on 8 vCPUs (AMD EPYC, Intel Xeon).", "a film's single points in VASP, in r²SCAN+rVV10, r²SCAN, PBEsol and the LDA, with Bader's charges by critic2, 2 runs (48 to 52 atoms): 837 to 1,227 s each on 16 vCPUs (AMD EPYC).", "a film's one-shot HSE06 single point in VASP, after one in r²SCAN+rVV10, 2 runs (48 to 52 atoms): 612 to 898 s each on 16 vCPUs (AMD EPYC, Intel Xeon).", "a crystal's single points in VASP, in r²SCAN+rVV10, r²SCAN, PBEsol and the LDA, with Bader's charges by critic2 (12 atoms): 143 s on 8 vCPUs (Intel Xeon).", "a crystal's one-shot HSE06 single point in VASP, after one in r²SCAN+rVV10, 3 runs (12 atoms): 174 to 288 s each on 8 vCPUs (AMD EPYC).", "a crystal's single points in VASP, in r²SCAN+rVV10, r²SCAN, PBEsol and the LDA, with Bader's charges by critic2, 2 runs (12 atoms): 169 to 322 s each on 16 vCPUs (AMD EPYC).", "a film's HSE06 single point in VASP, after one in r²SCAN+rVV10 (48 atoms): 5,408 s on 32 vCPUs (Intel Xeon).", "a crystal's HSE06 single point in VASP, after one in r²SCAN+rVV10 (12 atoms): 976 s on 32 vCPUs (AMD EPYC).", "a molecule's r²SCAN+rVV10 relaxation in VASP, and its single points in the other functionals (2 atoms): 239 s on 16 vCPUs (AMD EPYC)."]}